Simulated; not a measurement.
{"formula": "Ba2NpO5", "space_group": "C2/c", "property": "magnetic ordering temperature, exchange couplings and magnons", "method": {"name": "r²SCAN+U (U = 1 eV on Np) fit to collinear orders' energies, with a classical Monte Carlo", "program": "The DFT code and UppASD 6.0.2", "known_error": "Our tests had too few crystals with such spins to give its error."}, "notes": ["These values belong to the calculated collinear order, which may well not be the real one, and another order would have others.", "The couplings are from the energies of collinear orders, with the relaxed crystal held. 16 runs were made, in cells of up to 32 atoms. The k-meshes have 18 to 36 points.", "The Curie–Weiss temperature is much rougher than an ordering temperature, and can have the wrong sign where couplings compete.", "With the same couplings, quantum spins S would have mean-field and Curie–Weiss temperatures (S + 1)/S times as large as these classical ones.", "With a U the couplings and magnons may still be too strong. Classical spins order too low, which can hide that in the temperature.", "The remaining notes are on the crystal's structure and ground state.", "The ground state's moments on neptunium are the spins alone, without the orbital moments that spin–orbit coupling brings. The real moments on neptunium, and their order, may be quite different, or they may vanish.", "With spin–orbit coupling a gap in r²SCAN+U is usually too narrow, so it needn't be nearer the real one than the gap without.", "r²SCAN+U can choose the wrong magnetic order, or give one to a crystal that really has none."], "caution": "Some of these results are doubtful; see the notes after them.", "values": {"neel_temperature_K": null}, "structure": {"cell": {"a": 12.176, "b": 5.971, "c": 8.443, "beta": 109.88}, "sites": [["Ba", "8f", 0.1666, 0.4651, 0.3317], ["Np", "4a", 0, 0, 0], ["O", "4e", 0, 0.1106, 0.25], ["O", "8f", 0.1279, 0.2198, 0.0335], ["O", "8f", 0.1288, 0.2358, 0.5926]], "relaxed_in": "r²SCAN+U (U = 1 eV on Np)", "starting_structure": "a calculated one from the Alexandria database"}, "ground_state": {"method": "r²SCAN+U", "program": "dft", "energy_above_hull_meV_per_atom": 0, "magnetic_order": "antiferromagnetic"}, "notes_on_the_results": {"notes": ["Because of the f moments of Np, none of the figures below is given as a value.", "They are fitted to E = −Σ J e·e over pairs of unit vectors, so a positive J favours parallel spins. There are 7 couplings, out to 8.4 Å, which take in those of longer bonds. The fit misses the energies by 0.00 meV per spin, where those energies span 1.9 meV per spin. The spins are Np 1.0 μB, by the orders' net moments. Spin–orbit coupling is left out, and the functional describes the f moments of Np badly, so what follows may be far from the truth. One of the orders lies 0.06 meV per spin below the calculated order.", "The chief couplings in meV, each with the first atom's number of such neighbours and how their spins lie: Np–Np −0.92 (2 at 4.22 Å, opposed), −0.03 (2 at 5.97 Å, parallel), −0.03 (2 at 6.78 Å, parallel), 0.00 (2 at 6.78 Å, parallel), 0.00 (4 at 6.81 Å, opposed), −0.01 (4 at 7.31 Å, opposed), +0.01 (2 at 8.44 Å, parallel).", "All of one atom's couplings add up to: Np +1.79 meV. In such a sum each counts as positive where it favours this order. In the model, parallel spins lie 1.9 meV per spin above this order, with the structure held.", "Cooled in UppASD, the model ends in a spiral or canted state, 0.07 meV per spin below this order. That gain is 6.9% of the cooled state's energy. In that state the Np–Np pairs at 5.97 Å that are parallel in this order have a mean cosine of −0.50, and the Np–Np pairs at 6.78 Å that are parallel in this order have a mean cosine of −0.50.", "In a classical Monte Carlo (UppASD) the cooled state orders at 1.3 K, against 7.4 K in mean field. That state isn't the collinear order that was calculated. Its couplings of over a twentieth of the strongest join the spins only into chains. The Monte Carlo's figure then rests on what little holds the order together, and on the shape of the sample that was simulated, so it isn't given as a value. Whether and where the real crystal orders would also depend on quantum fluctuations and on the anisotropy, which is left out. The Curie–Weiss temperature is −7.6 K for these classical spins."]}, "run_times": {"this_property": ["r²SCAN+U single point, 15 runs (spin-polarised): from 25 s (16 atoms, 36 k-points) to 1.8 min (32 atoms, 24 k-points) on 16 vCPUs, summing to 14 min.", "r²SCAN+U single point (16 atoms, 36 k-points, spin-polarised): 76 s on 4 vCPUs (Intel Xeon).", "UppASD, classical Heisenberg Monte Carlo temperature scan with the model's ground state (2 spins and 18 couplings per cell, supercells of some thousands of spins): 35 s on 16 vCPUs (AMD EPYC).", "Together these used 4.0 vCPU-hours."]}}